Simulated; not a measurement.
{"formula": "ZnCr2S4", "space_group": "Fd-3m", "property": "the optical frequencies, with the atoms that move in each", "method": {"name": "lattice dynamics at Γ, starting from the crystal as relaxed in r²SCAN0", "program": "our DFT code", "run_in": "r²SCAN0", "as_run": ["Our DFT code calculated the vibrations at Γ from displacements in r²SCAN0, for the relaxed crystal, in its magnetic order. The force constants come from a coarser k-mesh than usual, on which soft polar vibrations come out too soft."], "in_general": "The harmonic frequencies at the zone centre of the primitive cell are calculated in the ground state's own method and magnetic order, for a metal or an insulator. They leave out the longitudinal shift, anharmonicity and the rest of the zone, so they can't show that a crystal is stable. Against 15 or more crystals' measurements, r²SCAN's and HSE06's highest frequency was typically 2 or 3% off, more if soft. Our DFT code gives the force constants, or VASP the forces on displaced atoms, from which our own scripts take them. The scripts impose the crystal's symmetry and the acoustic sum rule, and find the modes."}, "notes": ["Our DFT code calculated the vibrations at Γ from displacements in r²SCAN0, for the relaxed crystal, in its magnetic order. The force constants come from a coarser k-mesh than usual, on which soft polar vibrations come out too soft."], "values": {"lowest_optical_vibration_at_Γ_in_cm⁻¹": 133, "highest_vibration_at_Γ_without_the_longitudinal_shift_in_cm⁻¹": 401}, "structure": {"origin_choice": 2, "cell": {"a": 10.002}, "sites": [["Zn", "8a", 0.125, 0.125, 0.125], ["Cr", "16d", 0.5, 0.5, 0.5], ["S", "32e", 0.2596, 0.2596, 0.2596]], "relaxed_in": "r²SCAN0", "starting_structure": "a measured one from the Crystallography Open Database"}, "notes_on_the_results": {"notes": ["Optical vibrations at Γ in cm⁻¹, each with the element that has the largest share of its kinetic energy: 133 (×3, 54% Zn), 137 (×3, 88% Zn), 145 (×3, 57% Cr), 219 (×2, 75% Cr), 254 (×3, 100% S), 263 (×3, 47% Cr), 268 (×2, 100% S), 301 (×3, 94% S), 319 (×2, 75% S), 321 (×3, 57% S), 321 (76% Cr), 343 (×3, 53% Cr), 355 (×3, 94% S), 392 (×3, 58% S), 392 (76% S), 401 (100% S). In a polar crystal these are the transverse frequencies.", "Each element's frequency in cm⁻¹, if one of its atoms moved in every primitive cell, all in step, with the other atoms held, as a root mean square over sites and directions: Zn 168, Cr 273 and S 299. The root mean square of all the frequencies at Γ, with the three acoustic ones as zero, is 276 cm⁻¹."]}, "run_times": {"this_calculation": ["Our DFT code, r²SCAN0 finite-difference Γ-point phonons with their ground state (14 atoms, 16 k-points, spin-polarised): 2.3 min on 32 vCPUs (AMD EPYC)."]}}